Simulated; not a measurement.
{"formula": "Zr2Ni2Cu2InAl", "space_group": "P-4m2", "property": "optical response and colour of a metal", "method": {"name": "r²SCAN", "program": "dft", "known_error": "In our tests on 21 metals, its reflectance near 633 nm missed the measured one by 4 percentage points in the median, but by 19 to 28 in copper, TiN and AuAl₂, and in an earlier test by 38 in VN."}, "notes": ["The spectrum is that of independent particles, without local fields or spin–orbit coupling. The free electrons' damping isn't calculated, but taken as 0.1 eV. The transitions between bands are smeared by 0.1 eV, and their lifetimes, which would smooth peaks and dips, are left out.", "A reflectance is a flat surface's at normal incidence, and the colour is that of its mirror reflection in daylight. They and ε are means over polarisations. The film is free-standing and has that mean ε, and the sunlight is AM1.5G. The sphere is far smaller than the wavelength, and a value for a range is a mean over photon energy. The dip is the lowest clear local minimum from 390 to 750 nm, and its place is only rough.", "r²SCAN puts the filled d bands of Cu too high, so any transitions from them begin too low, in a true metal by some tenths of an eV.", "The lowest plasmon is taken as the first energy at which ε₁ rises through zero with an ε₂ under 2, or under 5 if that zero is sharp. The strongest peak of energy loss can lie far higher. Over 8 eV ε₁ often grazes zero, so the plasmon can be many eV wide, and another zero could have counted. Its energy hasn't been tested against measurement."], "structure": {"cell": {"a": 4.403, "c": 6.245}, "sites": [["Zr", "1a", 0, 0, 0], ["Zr", "1c", 0.5, 0.5, 0.5], ["Ni", "2g", 0, 0.5, 0.2675], ["Cu", "2g", 0, 0.5, 0.7336], ["In", "1b", 0.5, 0.5, 0], ["Al", "1d", 0, 0, 0.5]], "relaxed_in": "r²SCAN", "starting_structure": "a calculated one from the Open Quantum Materials Database"}, "values": {"unscreened_plasma_energy_of_free_electrons_eV": 3.31, "least_unscreened_plasma_energy_over_polarisations_eV": 3.23, "polarisation_of_plasmon_and_onset": "none, as they are those of the mean ε", "lowest_plasmon_eV": 14.65, "interband_onset_eV": null, "reflectance_percent": {"450 nm": 45, "550 nm": 40, "633 nm": 45, "650 nm": 46}, "permittivity_at_633_nm": {"ε1": 2.5, "ε2": 14}, "dip_in_reflectance": {"wavelength_nm": 520, "reflectance_percent": 39}, "interband_ε2": {"0.5 eV": 12, "0.75 eV": 46, "1 eV": 39, "1.25 eV": 29, "1.5 eV": 21, "2 eV": 14, "3 eV": 15, "5 eV": 11}, "colour_CIELAB": {"L*": 70, "a*": 5, "b*": -3, "C*": 6}, "sunlight_absorbed_by_an_opaque_piece_percent": 49, "daylight_through_a_10_nm_film_percent": 34, "width_of_hyperbolic_range_eV": 0.0, "absorption_of_a_small_sphere_in_water_um2_per_um3": {"400 to 700 nm": 13, "700 to 1350 nm": 5.9}, "mean_interband_ε2_from_800_to_2500_nm": 33}, "ground_state": {"method": "r²SCAN", "program": "dft", "energy_above_hull_meV_per_atom": 11, "magnetic_order": "none"}, "notes_on_the_results": {"notes": ["The free electrons' plasma energy is 3.31 eV (3.3 across c and 3.2 along c). The mean ε₁ first rises through zero at 0.47 eV, but with an ε₂ of 20 that is too damped to count as a plasmon. The lowest zero that is sharp, or has little loss, is the plasmon at 14.65 eV.", "Up to 8 eV, the mean ε₂ of the transitions between bands has local peaks of 47 at 0.8 eV and 17 at 4.2 eV. It is already over 1 at 0.3 eV, the lowest energy that is looked at, so no onset is given. A clear window, in which it stays under 1 just above the plasmon, is looked for only where the plasmon lies under 5 eV.", "The absorption of a small sphere of it in water has no strong, clear peak between 0.5 and 5 eV, but rises to 48 μm² per μm³ by 5 eV. The sphere's plasmon needs ε₁ near −3.5 and a small ε₂.", "From 1.14 eV to 1.36 eV, ε₁ is negative for one polarisation and positive for another, and that is the widest of several such stretches. But to count as hyperbolic it has to be larger in size than ε₂ in both, and no such range is 0.05 eV wide. Within that stretch it comes nearest at 1.23 eV, where ε is −1.1 + 31i across c and 0.99 + 29i along c."]}, "run_times": {"this_property": ["r²SCAN single point with independent-particle optics (8 atoms, 490 k-points, 245-point k-mesh for the optics, 117 bands, k·p interpolation between the k-points): 68 s on 4 vCPUs (AMD EPYC)."]}}